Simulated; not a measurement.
{"formula": "TiNbB4", "space_group": "P6/mmm", "property": "Bader charges", "method": {"name": "r²SCAN, with Bader's analysis of the density", "program": "our DFT code", "known_error": "In our tests on over 100 crystals, our DFT code's and VASP's mean charges of an element differed by 0.01 e in the median, and by about 0.3 e at most, in perchlorates, where our DFT code's match a calculation with all the electrons."}, "notes": ["A Bader charge is not an oxidation state: in a salt it's usually smaller, and in an alloy it also counts how the atoms share the space.", "Our own script averages the atoms' charges, and gives any maximum of the density on a bond between two like atoms of a non-metal or metalloid to those atoms.", "Electrons between the atoms, as in an electride, count as an atom's unless the density has a maximum there."], "values": {"mean_charges_e": {"Ti": 1.52, "Nb": 1.41, "B": -0.73}, "mean_basin_volumes_Å3": {"Ti": 8.3, "Nb": 11.4, "B": 8.4}}, "structure": {"cell": {"a": 3.065, "c": 6.538}, "sites": [["Ti", "1a", 0, 0, 0], ["Nb", "1b", 0, 0, 0.5], ["B", "4h", "1/3", "2/3", 0.2417]], "relaxed_in": "r²SCAN", "starting_structure": "a calculated one from the Materials Project"}, "ground_state": {"method": "r²SCAN", "program": "our DFT code", "energy_above_hull_meV_per_atom": 0, "magnetic_order": "none"}, "run_times": {"this_property": ["Our DFT code, r²SCAN single point with Bader charges (6 atoms, 2,048 k-points): 12 s on 4 vCPUs (AMD EPYC)."]}}